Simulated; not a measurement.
{"formula": "FeScTeO6", "space_group": "P4_2nm", "property": "magnetic ground state among collinear orders", "method": {"name": "r²SCAN+U (U = 2.5 eV on Fe)", "program": "dft", "known_error": "On oxides and halides with a U in our tests, it told rightly whether a magnet has a net moment or is an antiferromagnet in 158 of 184, missed measured ordered moments by 0.3 μB on average, and gave an order to 10 of 11 that really have none. Its competing phases and elements may have used any of our builds. Put on one zero, their energies agreed within 0.13 meV per atom in nine of ten, but about one magnetic run in fifty ended in another state."}, "notes": ["The moments are spins alone, and a site's is that within a sphere whose radius is about 0.4 of its atom's shortest bond.", "A label such as O1 counts that element's sites, in the structure's order.", "The values with spin–orbit coupling rest on a further run, with no atom moved and the spins started along c. All the others leave it out.", "In our tests on oxides, the gap in r²SCAN with a U missed measured ones by 0.5 eV on average, and was about as often too wide as too narrow."], "caution": "Some of these results are doubtful; see the notes after them.", "structure": {"cell": {"a": 4.687, "c": 9.28}, "sites": [["Fe", "2a", 0, 0, 0], ["Sc", "2a", 0, 0, 0.3291], ["Te", "2a", 0, 0, 0.6646], ["O", "4c", 0.186, 0.186, 0.8241], ["O", "4c", 0.1942, 0.1942, 0.5103], ["O", "4c", 0.2079, 0.2079, 0.1609]], "relaxed_in": "r²SCAN+U (U = 2.5 eV on Fe)", "starting_structure": "a calculated one from the Alexandria database"}, "values": {"magnetic_order": "antiferromagnetic", "kind_of_order_is_decided_in_this_method": true, "net_moment_μB_per_formula_unit": 0.0, "site_moments_μB": {"Fe": [4.05, -4.05], "O1": [0.09, -0.09], "O2": [0.07, -0.07], "O3": [0.09, -0.09]}, "with_spin_orbit": {"sizes_of_spin_moments_μB": {"Fe": 4.05}}, "without_it_on_the_same_k_points": {"sizes_of_spin_moments_μB": {"Fe": 4.05}}, "list_of_orders": [{"order": "the ground state's order (spins opposed in half of the Fe–Fe pairs at 4.69 Å and half at 5.70 Å)", "energy_meV_per_magnetic_atom": -11.5}, {"order": "spins opposed in all of the Fe–Fe pairs at 4.69 Å and half at 5.70 Å", "energy_meV_per_magnetic_atom": -3.2}, {"order": "spins opposed in none of the Fe–Fe pairs at 4.69 Å and all at 5.70 Å", "energy_meV_per_magnetic_atom": -2.9}, {"order": "spins opposed in none of the Fe–Fe pairs at 4.69 Å and half at 5.70 Å", "energy_meV_per_magnetic_atom": -1.5}, {"order": "parallel spins", "energy_meV_per_magnetic_atom": 0}]}, "ground_state": {"method": "r²SCAN+U", "program": "dft", "energy_above_hull_meV_per_atom": 18}, "notes_on_the_results": {"notes": ["By their coarse meshes of k-points, the list's energies can be several meV off.", "Spins are opposed in half of the Fe–Fe pairs at 4.69 Å and in half at 5.70 Å. The spins form (100) layers 2.3 Å apart, two up and two down.", "This is the lowest state found from eight collinear starts. The list's distances and energies, per Fe, are from rougher runs with fewer k-points, on the structure relaxed from parallel spins. With the full k-points, and relaxed only where that promised a gain, this state lies 11.4 meV per Fe below parallel spins. Relaxing this order promised next to no gain, so its structure is the one to which the parallel start relaxed. The list leaves out the state without moments, which lies at +2771."]}}